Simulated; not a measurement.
{"formula": "NiCu6Au5", "space_group": "Cmmm", "property": "orbital make-up of the electronic states", "method": {"name": "r²SCAN, with Löwdin's projections of the states", "program": "our DFT code", "known_error": "In our tests on 61 crystals, our DFT code and VASP agreed within 0.05 eV on a centre and 1 point on a share nine times in ten, but another choice of orbitals often changes a share by 10 to 60% of itself, and typically moves a centre by 0.1 eV, or by 0.3 for an early metal's d and 0.7 for a metal's p."}, "notes": ["Our DFT code projects the states on free atoms' orbitals, made orthogonal by Löwdin's method, and our own script averages over energy, so counts and shares are approximate.", "A shell's centre is the mean energy of the middle 80% of its filled states, over all its element's atoms, and its marks are the means around their 10% and 90% points. Its count includes its share of the bonds, so a formally empty shell has one too.", "Energies are from the Fermi level, and states are counted down to −12 eV. A shell may have gaps between its marks, so its centre is a mean and needn't be a level. Weight in a distant band can pull a mark far out, and the centre too.", "Densities of states are of both spins, and are converged to about 5%, except beside narrow peaks and in dips. Those at the Fermi level are averaged over about 0.1 eV, so beside a steep edge they take in its tail.", "These states are calculated without spin–orbit coupling, which would split Au 5d."], "caution": "Some of these results are doubtful; see the notes after them.", "values": {"filled_shells": {"Ni 3d": {"electrons_per_atom": 9.0, "centre_eV": -1.17, "lower_mark_eV": -3.1, "upper_mark_eV": -0.6}, "Cu 3d": {"electrons_per_atom": 9.8, "centre_eV": -2.53, "lower_mark_eV": -4.4, "upper_mark_eV": -1.6}, "Au 5d": {"electrons_per_atom": 9.7, "centre_eV": -4.98, "lower_mark_eV": -6.6, "upper_mark_eV": -2.3}}, "states_at_the_fermi_level_per_eV_per_atom": 0.27, "mean_states_per_eV_per_atom_in_ranges_from_the_fermi_level": {"−1.5 to 0 eV": 0.78, "−0.3 to 0 eV": 0.29, "0 to 0.3 eV": 0.26, "0 to 1.5 eV": 0.28}, "shares_at_the_fermi_level_percent": {"Ni 3d": 18, "Cu 3d": 18, "Au 5d": 10, "the rest": 54}, "states_at_the_fermi_level_per_eV_per_atom_of_its_element": {"Ni 3d": 0.6, "Cu 3d": 0.097, "Au 5d": 0.063}}, "structure": {"cell": {"a": 3.914, "b": 11.767, "c": 7.264}, "sites": [["Ni", "2a", 0, 0, 0], ["Cu", "4l", 0, 0.5, 0.2425], ["Cu", "8n", 0, 0.1616, 0.2418], ["Au", "2d", 0, 0, 0.5], ["Au", "4i", 0, 0.3393, 0], ["Au", "4j", 0, 0.3324, 0.5]], "relaxed_in": "r²SCAN", "starting_structure": "a calculated one from the Alexandria database"}, "ground_state": {"method": "r²SCAN", "program": "our DFT code", "energy_above_hull_meV_per_atom": 22, "magnetic_order": "none"}, "notes_on_the_results": {"notes": ["Within 1.5 eV of the Fermi level the density of states, per eV and atom and averaged over about 0.1 eV, is highest (1.77) at −0.85 eV. It stays above half of that from −1.08 to −0.63 eV. Within 1.5 eV of the Fermi level it is lowest (0.26) at +0.10 eV.", "The rest of the states lies in shells that aren't named, such as most elements' outer s, or in no orbital, as between the atoms. At the Fermi level it is so large that the named shells are a poor description. Most metals' empty p shells aren't projected on, so their neighbours' counts and shares take in part of that weight."]}, "run_times": {"this_property": ["Our DFT code, r²SCAN single point with density of states (12 atoms, 500 k-points, 2,916-point k-mesh for the density of states): 59 s on 16 vCPUs (Intel Xeon)."]}}